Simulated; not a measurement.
{"formula": "PtScF6", "space_group": "P-1", "property": "orbital make-up of the electronic states", "method": {"name": "r²SCAN, with Löwdin's projections of the states", "program": "our DFT code", "known_error": "In our tests on 61 crystals, our DFT code and VASP agreed within 0.05 eV on a centre and 1 point on a share nine times in ten, but another choice of orbitals often changes a share by 10 to 60% of itself, and typically moves a centre by 0.1 eV, or by 0.3 for an early metal's d and 0.7 for a metal's p."}, "notes": ["Our DFT code projects the states on free atoms' orbitals, made orthogonal by Löwdin's method, and our own script averages over energy, so counts and shares are approximate.", "A shell's centre is the mean energy of the middle 80% of its filled states, over all its element's atoms, and its marks are the means around their 10% and 90% points. Its count includes its share of the bonds, so a formally empty shell has one too.", "What a shell has below the lowest energy that is counted, as in the 2s bands of N, O and F, is left out, so its count can be short.", "Energies are from the valence-band top, and states are counted down to −12 eV. A shell may have gaps between its marks, so its centre is a mean and needn't be a level. Weight in a distant band can pull a mark far out, and the centre too.", "The shares of the highest filled and the lowest empty state are means over any states that are degenerate with them. Those within 0.3 eV can differ, since a flatter band nearby can outweigh that state.", "The rest of the states lies in shells that aren't named, such as most elements' outer s, or in no orbital, as between the atoms. Most metals' empty p shells aren't projected on, so their neighbours' counts and shares take in part of that weight.", "The d shell of Sc is wide enough to take in part of the neighbours' states, so its weight in the filled states can be too high.", "These states are calculated without spin–orbit coupling, which would split Pt 5d.", "The remaining notes are on the crystal's structure and ground state.", "The magnetic orders were compared without spin–orbit coupling, which is strong on Pt, and can change which is lowest.", "r²SCAN can choose the wrong magnetic order, or give one to a crystal that really has none."], "caution": "The crystal's structure or ground state is in some doubt; see the notes after the results.", "structure": {"cell": {"a": 5.12, "b": 5.118, "c": 5.557, "alpha": 63.66, "beta": 89.53, "gamma": 61.51}, "sites": [["Pt", "1a", 0, 0, 0], ["Sc", "1f", 0.5, 0, 0.5], ["F", "2i", 0.1168, 0.1323, 0.2464], ["F", "2i", 0.2369, 0.149, 0.7485], ["F", "2i", 0.4112, 0.4688, 0.2664]], "relaxed_in": "r²SCAN", "starting_structure": "a calculated one from the Alexandria database"}, "values": {"filled_shells": {"Pt 5d": {"electrons_per_atom": 7.8, "centre_eV": -2.79, "lower_mark_eV": -6.8, "upper_mark_eV": -0.7}, "Sc 3d": {"electrons_per_atom": 1.0, "centre_eV": -4.9, "lower_mark_eV": -6.8, "upper_mark_eV": -2.2}, "F 2p": {"electrons_per_atom": 5.6, "centre_eV": -4.52, "lower_mark_eV": -6.6, "upper_mark_eV": -2.6}}, "shares_within_0.3_eV_of_the_valence_band_top_percent": {"Pt 5d": 56, "F 2p": 35, "Sc 3d": 3, "the rest": 6}, "shares_within_0.3_eV_of_the_conduction_band_bottom_percent": {"Pt 5d": 63, "F 2p": 26, "Sc 3d": 5, "the rest": 6}, "shares_of_the_highest_filled_state_percent": {"Pt 5d": 56, "F 2p": 37, "Sc 3d": 1, "the rest": 6}, "shares_of_the_lowest_empty_state_percent": {"Pt 5d": 58, "F 2p": 24, "Sc 3d": 12, "the rest": 7}}, "ground_state": {"method": "r²SCAN", "program": "our DFT code", "energy_above_hull_meV_per_atom": 81, "magnetic_order": "antiferromagnetic"}, "notes_on_the_results": {"notes": ["The remaining notes are on the crystal's structure and ground state.", "Without a U, the gap in r²SCAN of a compound with moments on an open d shell can be several times too narrow."]}, "run_times": {"this_property": ["Our DFT code, r²SCAN single point with density of states (16 atoms, 90 k-points, 1,008-point k-mesh for the density of states, spin-polarised): 53 s on 16 vCPUs (AMD EPYC)."]}}